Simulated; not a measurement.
{"formula": "BaF2", "space_group": "Fm-3m", "property": "point defect", "of": {"defect": "K on Ba's site"}, "method": {"name": "r²SCAN supercell at one k-point, searched from several starting structures in PBEsol, relaxed in VASP, given its energies by single points in our DFT code, corrected for its size, and set against HSE06's band edges", "program": "VASP 6.6.1 for the supercells' structures, with our DFT code for their energies, our DFT code for the band edges and the permittivity, and pydefect 0.10.1 for the correction", "known_error": "Twenty-four acceptors' levels were 0.26 eV from measured ones on average, and mostly too deep, and localised holes were up to 0.8 eV too deep; formation energies were 0.5 eV off for Schottky and Frenkel pairs, nearly all in halides, and a like calculation of neutral oxygen vacancies was 0.8 eV off. All those tests but the oxygen vacancies' had VASP's energies for the supercells, and not our DFT code's. The cells weren't relaxed again in our DFT code, which would usually change the energies only slightly. A capture's relaxation and emission peak are more sensitive to that."}, "notes": ["Charges from +1 to −1 were calculated, in a supercell of 48 atoms whose images lie 10.7 Å apart. There, at one mean-value k-point, away from Γ, VASP relaxed nine defect structures with PBEsol, and then, with r²SCAN, the best at each charge that the defect held. A relaxation stops, often at its first step in the second functional, once it is predicted to gain under 4 meV more in the first or 8 meV in the second, and that gain is counted. One that runs out of steps may have up to 50 meV left. The size correction (after Kumagai and Oba) uses a static permittivity of 7.7.", "The remaining notes are on the crystal's structure and ground state.", "The gap of a halide in r²SCAN is typically 25 to 35% too narrow, by our tests."], "caution": "Some of these results are doubtful; see the notes after them.", "values": {"host_band_gap_eV": 8.77, "stable_charges": [0, -1], "further_charges_may_be_stable": true, "transition_levels": [{"charges": "0/-1", "above_valence_band_eV": 2.47, "below_conduction_band_eV": 6.3, "kind": "hole localised at the defect"}], "formation_energy_with_fermi_level_at_valence_band_top_eV": {"0": 0.52, "-1": 2.99}, "formation_energy_with_fermi_level_in_mid_gap_eV": -1.4, "growth_for_these_energies": {"favours_the_defect": "most", "chemical_potentials_from_elements_at_0_K_eV": {"K": -4.77, "Ba": -10.37}, "in_equilibrium_with": ["F₂ gas at 1000 K and 1 bar", "solid KF from the Materials Project"]}, "unpaired_electrons": {"0": 1, "-1": 0}, "capture_of_a_carrier": {"charge_before": 0, "captures": "electron", "zero_phonon_line_eV": 6.3, "relaxation_energy_eV": 2.93, "mean_phonon_energy_meV": 42, "huang_rhys_factor": 69.6, "classical_barrier_to_nonradiative_capture_eV": 0.97, "emission_peak_if_radiative_eV": 3.37, "emission_width_at_300_K_eV": 1.01}}, "structure": {"cell": {"a": 6.194}, "sites": [["Ba", "4a", 0, 0, 0], ["F", "8c", 0.25, 0.25, 0.25]], "relaxed_in": "r²SCAN", "starting_structure": "a measured one from the Crystallography Open Database"}, "ground_state": {"method": "r²SCAN", "program": "our DFT code", "energy_above_hull_meV_per_atom": 0, "magnetic_order": "none"}, "notes_on_the_results": {"notes": ["Aligned by the mean electrostatic potential, HSE06's valence-band top lies 1.02 eV below r²SCAN's, and its conduction-band bottom 0.39 eV above r²SCAN's, whose gap is 7.35 eV with the supercell's settings. Unless it is said below, a deep level stays put while those edges move, so its depth changes by that edge's shift.", "The formation energies and levels are from single points in our DFT code with r²SCAN, at the same k-point, on the structures that VASP relaxed: the perfect cell's and the defect's at charges of +1, 0 and −1, and also as the trapped hole distorts it. The elements' energies are our DFT code's too, as the chemical potentials are. The structures, the spins, the orbitals that decide which states count and the relaxation that follows a capture are VASP's. So are r²SCAN's own gap and band edges above, and the energy by which the perfect crystal traps a carrier, which therefore compares only roughly with the energies here.", "At the level (0/−1) the hole is localised on a pair of F that were 3.22 Å apart. Its energy is taken from the orbital that it empties, in the distorted cell with that orbital filled, since r²SCAN would spread it out, and moves with the valence-band top from r²SCAN to HSE06. It isn't known whether the defect can turn positive, since no starting structure put a second hole into the first one's distortion.", "At a charge of −1, it has 8 F at 2.79 Å, where Ba had 8 F at 2.68 Å. At a charge of 0 the defect has the localised hole. It is shared by two F, which close from 3.22 to 2.06 Å and hold 49% of its orbital each.", "At a charge of 0 the defect can capture an electron from the conduction-band bottom, which frees 6.30 eV. The atoms then move, by 5.7 amu^½ Å in mass-weighted distance, and give 2.93 eV to phonons, so the emission peaks at 3.37 eV. Of that relaxation, 0.67 eV is the correction for the cell's size, mostly for the ions' polarisation beyond it. The motion and its forces are only those within the cell. By the forces that set off that motion, the phonons' mean energy is 42 meV, and so the Huang–Rhys factor is 70. That makes the band 0.83 eV wide at half its height in the cold, and 1.01 eV at 300 K. The two states' parabolas cross 0.97 eV up, which is the classical barrier to capture without light. Any error in HSE06's gap passes into these energies. Stiff modes rule the phonons' mean energy, so the Huang–Rhys factor is a lower bound. In our tests in GaN, this method's emission peaks were 0.15 to 0.9 eV too low.", "By this method a hole also traps itself in the perfect crystal, by 1.61 eV, so no more than the rest of its depth binds it to the defect.", "F₂ is taken as no richer than at 1000 K and 1 bar, and all else is at 0 K. With the Fermi level less than 5.78 eV below the conduction-band bottom its energy is below zero, so it would form until it had pushed the Fermi level back.", "Only the nearest neighbours are listed, so longer bonds may be left out. HSE06 often makes so wide a gap too narrow, by a few tenths of an eV or, in the widest, by over 2 eV, so levels may lie further from one edge or both than is given, and one just inside the true gap may be missed. The edges' error also passes into the formation energies of charged states, and of those with a shallow or localised carrier."]}, "run_times": {"this_property": ["Our DFT code, r²SCAN single point, 6 runs: from 4 s (3 atoms, 6×6×6 k-mesh) to 33 s (48 atoms, 1 k-point, spin-polarised, charged cell) on 4 vCPUs, summing to 1.8 min.", "Our DFT code, HSE06 single point with band energies (3 atoms, 5×5×5 k-mesh, bands at 2 k-points): 8 s on 16 vCPUs (AMD EPYC).", "Our DFT code, r²SCAN single point with band energies, 2 runs (3 atoms, 7×7×7 k-mesh): 4 s (bands at 4 k-points) and 6 s (bands at 26 k-points) on 4 vCPUs.", "Our DFT code, r²SCAN DFPT Γ-point phonons, permittivity and Born charges with their ground state (3 atoms, 6×6×6 k-mesh, further k-points of its own for the field's response): 9 s on 4 vCPUs (AMD EPYC).", "pydefect, finite-size charge corrections, 16 runs: 2 to 3 s each on 4 vCPUs, summing to 38 s.", "Its runs, timed or not, include those on the perfect crystal, and any on an element, but not those behind its hull of competing phases."]}}